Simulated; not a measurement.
{"series": "Loss of NCO from Y(NCO)Z2 as a radical, in the gas", "what_changes": "the ligand Z, which stays", "about": "These values are gathered from the members' own records, and the series may have further members that aren't given here. A pair of members is compared in the methods that have both. The methods disagree on it if two put it in opposite orders, each by more than any stated margin, and it's otherwise too close to tell if one is within that margin. Signs are counted likewise. A percentage is null where the mean size is within the margin. Agreement between methods doesn't show that they're right.", "quantities": [{"quantity": "the reaction's enthalpy at 298 K, in kJ/mol", "methods_and_checks": ["Single points, in Gaussian bases, on PBE0-D3(BJ) structures, with shared vibrational and spin–orbit terms. CCSD(T) is in a triple-zeta basis, with MP2's correction to quadruple zeta. A member may never have been made. The check that follows covers only the members that are marked as within it. On 30 measured transition metals' bond enthalpies (nearly all to F, Cl or methyl, and none of them to Zr or Hf), ωB97M-V is off by a mean of 18 kJ/mol (4.8%), and passes the marks that were set beforehand."], "members": [{"member": "YCp2(NCO) (Z = Cp)", "note": "The DFT code warned of YCp2 in CCSD(T) (large singles), so that method's value is less sure.", "ωB97M-V": 536.0, "PBE0-D3(BJ)": 523.4, "r²SCAN-D4": 518.5, "ωB97M(2)": 530.4, "CCSD(T)": 533.7}, {"member": "YCl2(NCO) (Z = Cl)", "ωB97M-V": 516.2, "PBE0-D3(BJ)": 506.5, "r²SCAN-D4": 503.5, "ωB97M(2)": 510.8, "CCSD(T)": 514.6}, {"member": "Y(NCO)3 (Z = NCO, isocyanato)", "ωB97M-V": 515.0, "PBE0-D3(BJ)": 503.5, "r²SCAN-D4": 499.7, "ωB97M(2)": 509.2, "CCSD(T)": 513.5}], "agreement": {"margin": 4.0, "all methods": {"on_each_member's_sign": {"agree": 3, "disagree": 0}, "on_each_pair's_order": {"agree": 2, "disagree": 0, "too_close_to_tell": 1}}, "PBE0-D3(BJ) against ωB97M-V": {"on_each_member's_sign": {"agree": 3, "disagree": 0}, "on_each_pair's_order": {"agree": 2, "disagree": 0, "too_close_to_tell": 1}, "mean_difference": -11.3, "mean_absolute_difference_as_percent_of_the_mean_size": 2.2, "mean_absolute_difference_in_changes_between_members_as_percent_of_their_mean_size": 13.8}, "r²SCAN-D4 against ωB97M-V": {"on_each_member's_sign": {"agree": 3, "disagree": 0}, "on_each_pair's_order": {"agree": 2, "disagree": 0, "too_close_to_tell": 1}, "mean_difference": -15.2, "mean_absolute_difference_as_percent_of_the_mean_size": 2.9, "mean_absolute_difference_in_changes_between_members_as_percent_of_their_mean_size": 22.9}, "ωB97M(2) against ωB97M-V": {"on_each_member's_sign": {"agree": 3, "disagree": 0}, "on_each_pair's_order": {"agree": 2, "disagree": 0, "too_close_to_tell": 1}, "mean_difference": -5.6, "mean_absolute_difference_as_percent_of_the_mean_size": 1.1, "mean_absolute_difference_in_changes_between_members_as_percent_of_their_mean_size": 1.9}, "CCSD(T) against ωB97M-V": {"on_each_member's_sign": {"agree": 3, "disagree": 0}, "on_each_pair's_order": {"agree": 2, "disagree": 0, "too_close_to_tell": 1}, "mean_difference": -1.8, "mean_absolute_difference_as_percent_of_the_mean_size": 0.3, "mean_absolute_difference_in_changes_between_members_as_percent_of_their_mean_size": 3.8}}}, {"quantity": "the length of the bond that breaks, in Å", "methods_and_checks": ["Relaxed in PBE0-D3(BJ), in the DFT code. On 33 measured gas-phase bond lengths, PBE0-D3(BJ) is off by a mean of 0.009 Å (0.5%), and passes the marks that were set beforehand."], "members": [{"member": "YCp2(NCO) (Z = Cp)", "PBE0-D3(BJ)": 2.186}, {"member": "YCl2(NCO) (Z = Cl)", "PBE0-D3(BJ)": 2.123}, {"member": "Y(NCO)3 (Z = NCO, isocyanato)", "PBE0-D3(BJ)": 2.138}]}]}